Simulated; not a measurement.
{"reaction": "Ta(NtBu)(NMe2)3 + H2 → Ta(NtBu)H(NMe2)2 + HNMe2", "what": "Exchange of NMe2 in (tert-butylimido)tris(dimethylamido)tantalum with H2, in the gas", "ligands": {"NtBu": "tert-butylimido", "NMe2": "dimethylamido"}, "about": "Each species is calculated as one uncharged molecule in vacuum, in its lowest form found, whatever its form in a real solid, liquid or vapour. Molecules are chosen to fill series, and some have never been made.", "series": ["Exchange of X in Ta(NtBu)X3 with H2, in the gas", "Exchange of NMe2 in Ta(NtBu)(NMe2)3 with a co-reactant, in the gas"], "method": {"program": "The DFT code, in Gaussian basis sets, with all electrons and scalar relativity (X2C).", "structures": "Shapes, conformers and spins were searched with the learned potential OrbMol-v2. The lowest few of each spin were then relaxed in PBE0-D3(BJ), which also gave the harmonic vibrations. That used x2c-TZVPPall on C and H, and the energies' basis on other atoms.", "energies": "Single points on those structures, each with a search for lower electronic states, in x2c-TZVPPall (quadruple zeta from K on) with added diffuse functions, and with no counterpoise correction. Open shells are unrestricted, and so is a singlet where that lowers it. Each species has the spin that is lowest in ωB97M-V, which is the main method. ωB97M(2) is a double hybrid.", "CCSD(T)": "On restricted Hartree–Fock orbitals, in x2c-TZVPPall, plus MP2's change on going to x2c-QZVPPall with added diffuse functions. Hf to Hg instead have cc-pwCVTZ-PP and cc-pwCVQZ-PP, with core potentials. The valence is correlated, with any shells just under it, and the rest is frozen. It isn't extrapolated to a complete basis.", "thermal_terms": "An ideal gas at 1 bar, of rigid rotors with PBE0-D3(BJ)'s unscaled harmonic vibrations. The entropy of modes under about 100 cm⁻¹ is damped by Grimme's formula. Only one conformer counts, so entropies and free energies of floppy molecules are rough. All the methods share these terms, and the spin–orbit shift.", "charges_and_bond_orders": "Intrinsic charges and spin populations come from the DFT code's own form of intrinsic atomic orbitals, and bond orders are Wiberg–Mayer indices in similar orbitals.", "spin_orbit_coupling": "Its shift is that of self-consistent two-component PBE0, in a triple-zeta basis with spin–orbit core potentials on heavy atoms. A light degenerate radical has its first-order lowering instead, and a free F, Cl or Br atom has its hydride's shift plus that lowering (an atom's from the DFT code's built-in PBE atom)."}, "check_against_measurements": "This reaction counts as unchecked, as the check had too few cases like it. On 30 measured exchange enthalpies (nearly all the mean, per ligand, of replacing all of a centre's halides, methyls or hydrides with HF or water), ωB97M-V is off by a mean of 5 kJ/mol (11%), and passes the marks that were set beforehand.", "check_of_the_search": "Of 139 random reactions that were searched again, with 2.5 times the effort and other random starts, 0 of 263 species and 2 of 32 saddles came out over 4 kJ/mol lower. The largest fall in a barrier was 41 kJ/mol (13%). The reaction enthalpies moved by a mean of 0.1 kJ/mol (0.04%). That leaves out 1 whose repeat hadn't ended.", "products_less_reactants": {"enthalpy_at_298_K_kJ_per_mol": {"ωB97M-V": 79.7, "PBE0-D3(BJ)": 79.3, "r²SCAN-D4": 88.2, "ωB97M(2)": 84.0, "CCSD(T)": 87.2}, "agreement": "The 5 values agree on its sign. They span 9 kJ/mol, or 11% of ωB97M-V's.", "its_parts_kJ_per_mol": {"ωB97M-V electronic energy": 66.8, "spin–orbit shift": -0.3, "PBE0-D3(BJ) zero-point energy": 19.7, "heating to 298 K": -6.6}, "PBE0-D3(BJ)_entropy_at_298_K_J_per_mol_K": 72, "ωB97M-V_Gibbs_energy_at_1_bar_kJ_per_mol": {"298 K": 58, "500 K": 43, "700 K": 29}, "D3(BJ)_dispersion's_part_of_PBE0's_value_kJ_per_mol": 17.7}, "barrier": {"path": "One step, in the reactant's spin, in which one molecule of the co-reactant binds to the centre, and passes a hydrogen to the leaving ligand's donor atom. No other mechanism was searched, and one may be faster.", "search": "It's the lowest found in 48 tries with the learned potential OrbMol-v2, refined in PBE0-D3(BJ). Only the potential's own saddle, which lies close by, was followed downhill to both sides.", "check_against_measurements": "This kind of step is unchecked, as the check had no such case. A check on 9 measured activation energies (of β-hydride elimination from alkyls of B, Al and Ga, and of the decay of SiH4, Si2H6 and GeH4) missed its marks, as only 5 gave a saddle in PBE0. With ωB97M-V added for such saddles, 9 of the same cases give one, and ωB97M-V is off by a mean of 10 kJ/mol (6.3%), and most on Si2H6, whose saddle lies under its products. Its changes between like molecules are 83% off, and too few are clear for a verdict.", "from_the_separate_reactants_to_the_saddle_without_tunnelling": {"enthalpy_at_298_K_kJ_per_mol": {"ωB97M-V": 109.3, "PBE0-D3(BJ)": 95.4, "r²SCAN-D4": 97.2, "ωB97M(2)": 106.0, "CCSD(T)": 108.1}, "agreement": "The 5 values agree on its sign. They span 14 kJ/mol, or 13% of ωB97M-V's.", "its_parts_kJ_per_mol": {"ωB97M-V electronic energy": 104.9, "spin–orbit shift": 0.4, "PBE0-D3(BJ) zero-point energy": 11.4, "heating to 298 K": -7.5}, "PBE0-D3(BJ)_entropy_at_298_K_J_per_mol_K": -110, "ωB97M-V_Gibbs_energy_at_1_bar_kJ_per_mol": {"298 K": 142, "500 K": 166, "700 K": 190}, "D3(BJ)_dispersion's_part_of_PBE0's_value_kJ_per_mol": -8.9}, "saddle_in_PBE0-D3(BJ)": {"imaginary_wavenumber_cm⁻¹": 1088, "breaking": [{"bond": "H–H", "length_Å": 0.98, "order": 0.48}, {"bond": "Ta–N", "length_Å": 2.135, "order": 0.61}], "forming": [{"bond": "N–H", "length_Å": 1.378, "order": 0.33}, {"bond": "Ta–H", "length_Å": 2.053, "order": 0.24}], "moving_hydrogen's_intrinsic_charge_e": 0.17, "centre's_intrinsic_charge_e": 1.33, "atoms_Å": "Ta 0.000 0.000 0.000; C -1.464 -1.139 -3.518; C -1.298 -1.885 -2.195; C -2.625 -2.535 -1.802; C -0.218 -2.958 -2.339; N -0.920 -0.956 -1.174; H -2.240 -0.376 -3.431; H -1.747 -1.828 -4.317; H -0.529 -0.650 -3.798; H -2.945 -3.255 -2.560; H -3.401 -1.776 -1.696; H -2.521 -3.057 -0.850; H -0.079 -3.479 -1.391; H -0.491 -3.690 -3.104; H 0.732 -2.500 -2.618; C 2.759 -1.191 0.985; N 1.978 -0.420 0.052; C 2.756 -0.142 -1.137; H 3.671 -0.649 1.274; H 2.192 -1.406 1.889; H 3.079 -2.151 0.552; H 2.182 0.443 -1.858; H 3.077 -1.069 -1.635; H 3.665 0.426 -0.892; C 0.992 2.796 -0.213; N 0.118 1.813 -0.812; C -0.555 2.341 -1.972; H 1.518 2.381 0.651; H 0.436 3.682 0.122; H 1.755 3.138 -0.926; H -1.210 1.587 -2.403; H -1.160 3.222 -1.717; H 0.165 2.657 -2.740; C -2.835 0.367 1.357; N -1.408 0.345 1.567; C -0.950 1.200 2.634; H -3.112 -0.403 0.638; H -3.372 0.183 2.297; H -3.176 1.333 0.963; H 0.106 0.996 2.850; H -1.035 2.265 2.382; H -1.513 1.024 3.560; H 0.084 -1.381 1.517; H -0.701 -0.829 1.716"}}, "rates": {"method": "Transition-state theory for this one path, with no tunnelling or recrossing, for a free precursor molecule in 100 Pa of the co-reactant. It's capped where the step or its reverse would outrun the collisions of hard spheres 5 Å across. It's the forward rate alone, in the high-pressure limit, so a small molecule at a reactor's pressure can be far slower, and a surface far faster. The rates aren't checked against measurements, and an error of 10 kJ/mol changes one 8-fold at 300 °C. The methods share their entropies, whose error can be tenfold too, and isn't in the spread.", "200 °C": {"log10_of_the_rate_per_s": {"ωB97M-V": -8.0, "PBE0-D3(BJ)": -6.4, "r²SCAN-D4": -6.6, "ωB97M(2)": -7.6, "CCSD(T)": -7.8}, "spread_across_methods_in_powers_of_ten": 1.5, "in_ωB97M-V": {"set_by": "the saddle", "ΔH_kJ_per_mol": 106, "log10_of_the_prefactor_of_exp(−ΔH/RT)_per_s": 3.8}}, "300 °C": {"log10_of_the_rate_per_s": {"ωB97M-V": -5.8, "PBE0-D3(BJ)": -4.6, "r²SCAN-D4": -4.7, "ωB97M(2)": -5.6, "CCSD(T)": -5.7}, "spread_across_methods_in_powers_of_ten": 1.3, "in_ωB97M-V": {"set_by": "the saddle", "ΔH_kJ_per_mol": 105, "log10_of_the_prefactor_of_exp(−ΔH/RT)_per_s": 3.8}}, "400 °C": {"log10_of_the_rate_per_s": {"ωB97M-V": -4.4, "PBE0-D3(BJ)": -3.3, "r²SCAN-D4": -3.4, "ωB97M(2)": -4.1, "CCSD(T)": -4.3}, "spread_across_methods_in_powers_of_ten": 1.1, "in_ωB97M-V": {"set_by": "the saddle", "ΔH_kJ_per_mol": 105, "log10_of_the_prefactor_of_exp(−ΔH/RT)_per_s": 3.8}}}, "species": [{"species": "Ta(NtBu)(NMe2)3", "name": "(tert-butylimido)tris(dimethylamido)tantalum", "formula": "C10H27N4Ta", "spin": "singlet", "starts_relaxed": {"by the learned potential": 40, "by DFT, until clearly higher": 2}, "in_PBE0-D3(BJ)": {"bonds_to_the_centre": [{"ligand": "NtBu", "count": 1, "distances_Å": {"Ta–N": 1.77}, "bond_order": 2.04, "relaxed_force_constant_N_per_m": 739, "ligand's_intrinsic_charge_e": -0.42}, {"ligand": "NMe2", "count": 3, "distances_Å": {"Ta–N": 1.995}, "bond_order": 0.92, "relaxed_force_constant_N_per_m": 334, "ligand's_intrinsic_charge_e": -0.32}], "angles_degrees": {"N–Ta–N": [109, 110]}, "centre's_charge_e": {"intrinsic": 1.39, "Bader": 2.56}, "dipole_moment_D": 1.49, "highest_filled_level_eV": -5.67, "orbital_gap_eV": 5.37, "zero_point_energy_kJ_per_mol": 975.5, "entropy_at_298_K_J_per_mol_K": 642, "strongest_harmonic_infrared_bands_[cm⁻¹,km/mol]": [[993, 349], [1296, 214], [1348, 381], [2973, 636], [3010, 238]], "atoms_Å": "Ta 0.000 0.000 0.000; C -1.579 -1.748 -3.206; C -1.456 -2.238 -1.763; C -2.850 -2.506 -1.194; C -0.635 -3.526 -1.729; N -0.805 -1.238 -0.975; H -2.157 -0.823 -3.243; H -2.077 -2.494 -3.831; H -0.589 -1.553 -3.624; H -3.369 -3.270 -1.777; H -3.447 -1.592 -1.213; H -2.776 -2.849 -0.161; H -0.540 -3.887 -0.703; H -1.109 -4.308 -2.328; H 0.366 -3.347 -2.126; C 2.385 -1.965 0.355; N 1.836 -0.636 0.449; C 2.827 0.326 0.871; H 2.770 -2.307 1.326; H 1.623 -2.668 0.024; H 3.221 -2.004 -0.358; H 2.416 1.340 0.899; H 3.684 0.350 0.183; H 3.214 0.099 1.874; C 0.323 2.935 -0.370; N 0.094 1.688 -1.059; C -0.108 1.885 -2.472; H 0.434 2.784 0.709; H -0.515 3.632 -0.508; H 1.234 3.437 -0.728; H -0.289 0.933 -2.967; H -0.968 2.542 -2.666; H 0.770 2.353 -2.939; C -2.407 -0.115 1.968; N -1.057 0.290 1.666; C -0.423 0.926 2.796; H -2.859 -0.601 1.106; H -2.436 -0.818 2.813; H -3.030 0.748 2.242; H 0.616 1.192 2.576; H -0.944 1.848 3.090; H -0.401 0.263 3.672"}}, {"species": "H2", "name": "hydrogen", "formula": "H2", "smiles": "[H][H]", "spin": "singlet"}, {"species": "Ta(NtBu)H(NMe2)2", "name": "(tert-butylimido)bis(dimethylamido)hydridotantalum", "formula": "C8H22N3Ta", "spin": "singlet", "starts_relaxed": {"by the learned potential": 32, "by DFT, until clearly higher": 2}, "in_PBE0-D3(BJ)": {"bonds_to_the_centre": [{"ligand": "NtBu", "count": 1, "distances_Å": {"Ta–N": 1.759}, "bond_order": 2.11, "relaxed_force_constant_N_per_m": 762, "ligand's_intrinsic_charge_e": -0.37}, {"ligand": "H", "count": 1, "distances_Å": {"Ta–H": 1.796}, "bond_order": 0.78, "relaxed_force_constant_N_per_m": 180, "ligand's_intrinsic_charge_e": -0.34}, {"ligand": "NMe2", "count": 2, "distances_Å": {"Ta–N": 1.98}, "bond_order": 0.99, "relaxed_force_constant_N_per_m": 340, "ligand's_intrinsic_charge_e": -0.28}], "angles_degrees": {"H–Ta–N": [105, 108], "N–Ta–N": [108, 119]}, "centre's_charge_e": {"intrinsic": 1.27, "Bader": 2.42}, "dipole_moment_D": 2.67, "highest_filled_level_eV": -6.44, "orbital_gap_eV": 6.09, "zero_point_energy_kJ_per_mol": 778.5, "entropy_at_298_K_J_per_mol_K": 573, "strongest_harmonic_infrared_bands_[cm⁻¹,km/mol]": [[989, 162], [1296, 123], [1352, 364], [1796, 230], [2989, 379]], "atoms_Å": "Ta 0.000 0.000 0.000; C 0.147 -3.939 0.396; C -0.304 -3.076 -0.783; C 0.563 -3.377 -2.006; C -1.769 -3.365 -1.107; N -0.163 -1.697 -0.432; H 1.189 -3.730 0.643; H 0.051 -5.001 0.158; H -0.461 -3.725 1.277; H 0.466 -4.424 -2.303; H 1.613 -3.176 -1.787; H 0.262 -2.746 -2.844; H -2.102 -2.736 -1.934; H -1.906 -4.413 -1.386; H -2.400 -3.153 -0.242; H -0.639 0.901 -1.416; C 2.304 1.754 0.587; N 1.927 0.422 0.167; C 3.079 -0.432 0.006; H 1.432 2.412 0.665; H 2.982 2.219 -0.138; H 2.806 1.748 1.564; H 2.768 -1.428 -0.304; H 3.764 -0.030 -0.752; H 3.643 -0.520 0.945; C -2.081 -0.521 2.245; N -1.191 0.370 1.538; C -1.158 1.682 2.145; H -2.085 -1.502 1.773; H -1.775 -0.639 3.293; H -3.107 -0.132 2.245; H -0.512 2.367 1.586; H -2.157 2.135 2.161; H -0.788 1.645 3.179"}}, {"species": "HNMe2", "name": "dimethylamine", "formula": "C2H7N", "smiles": "CNC", "spin": "singlet"}], "run_times": ["search over shapes, conformers and spins, with the learned potential OrbMol-v2, 4 runs (2 to 42 atoms): 10 to 452 s each on 4 vCPUs (AMD EPYC).", "PBE0-D3(BJ) relaxations and vibrations, in the DFT code, 2 runs (34 to 42 atoms): 536 to 636 s each on 16 vCPUs (AMD EPYC).", "single points in four functionals, with PBE0's charges and bond orders, in the DFT code, 3 runs (34 to 44 atoms): 156 to 288 s each on 16 vCPUs (AMD EPYC).", "PBE0-D3(BJ) relaxations and vibrations, in the DFT code, 2 runs (2 to 10 atoms): 3 to 17 s each on 4 vCPUs (AMD EPYC).", "single points in four functionals, with PBE0's charges and bond orders, in the DFT code, 2 runs (2 to 10 atoms): 10 to 28 s each on 4 vCPUs (AMD EPYC).", "PBE0 single points without and with spin–orbit coupling, in the DFT code, 3 runs (34 to 44 atoms): 15 to 44 s each on 16 vCPUs (AMD EPYC).", "CCSD(T) in a triple-zeta basis, and MP2 in a quadruple-zeta one, in the DFT code, 3 runs (34 to 44 atoms): 66 to 211 s each on one H200.", "PBE0 single points without and with spin–orbit coupling, in the DFT code, 2 runs (2 to 10 atoms): 3 to 4 s each on 4 vCPUs (AMD EPYC).", "CCSD(T) in a triple-zeta basis, and MP2 in a quadruple-zeta one, in the DFT code (2 atoms): 3 s on 4 vCPUs (AMD EPYC).", "CCSD(T) in a triple-zeta basis, and MP2 in a quadruple-zeta one, in the DFT code (10 atoms): 11 s on 8 vCPUs (AMD EPYC).", "search for the saddle point, with the learned potential OrbMol-v2 (44 atoms): 1,903 s on 4 vCPUs (AMD EPYC).", "PBE0-D3(BJ) saddle search and vibrations, in the DFT code (44 atoms): 529 s on 16 vCPUs (AMD EPYC)."]}